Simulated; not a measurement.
{"formula": "Cu2MgSiTe3S", "space_group": "Cm", "property": "dielectric response", "method": {"name": "r²SCAN perturbation theory for the field, and r²SCAN+rVV10 finite displacements for the vibrations, at 0 K", "program": "dft"}, "notes": ["In our tests on crystals that have gaps under 1.5 eV and no Pb or Bi, the electronic permittivity was up to 40% off.", "Our six compounds of Cu had electronic permittivities 15 to 38% too high.", "The indices and the reflectance, at normal incidence, hold well below the gap and above the vibrations, and the polarisability is by Clausius and Mossotti's relation. A single permittivity is a mean over directions, and the single index and the reflectance follow from the mean electronic permittivity. The principal indices are listed lowest first, and the birefringence is their spread.", "Tensors have x along a and y in the plane of a and b, and a Born tensor is that of the atom at its site's listed position, with a row for each direction of the field. An element's sites are numbered in the structure's order.", "The listed frequencies are harmonic, at Γ and transverse, with each degenerate set given once. Stability away from Γ wasn't calculated.", "The static permittivity is for a cell that keeps its shape, so it leaves out any part from a piezoelectric strain.", "The values leave out spin–orbit coupling.", "The remaining notes are on the crystal's structure and ground state.", "r²SCAN+rVV10 puts Cu's and Ag's filled d levels too high, so such a compound's gap is typically 0.6 to 1.1 eV too narrow, and can close."], "caution": "Some of these results are doubtful; see the notes after them.", "structure": {"cell": {"a": 8.384, "b": 8.391, "c": 6.968, "beta": 125.8}, "sites": [["Cu", "4b", 0, 0.225, 0], ["Mg", "2a", 0.4545, 0, 0.4455], ["Si", "2a", 0.0048, 0, 0.4664], ["Te", "2a", 0.6314, 0, 0.2041], ["Te", "4b", 0.1253, 0.2365, 0.7413], ["S", "2a", 0.0916, 0, 0.2256]], "relaxed_in": "r²SCAN+rVV10", "starting_structure": "a calculated one from the Open Quantum Materials Database"}, "values": {"static_permittivity": 10.4, "electronic_permittivity": 8.49, "ionic_permittivity": 1.91, "refractive_index": 2.91, "principal_refractive_indices": [2.813, 2.911, 3.014], "birefringence": 0.201, "reflectance_below_the_gap": 0.239, "electronic_polarisability_Å3_per_formula_unit": 33.9, "static_permittivity_tensor": [[9.84, 0, -0.11], [0, 10.7, 0], [-0.11, 0, 10.7]], "electronic_permittivity_tensor": [[7.91, 0, 0.03], [0, 8.47, 0], [0.03, 0, 9.08]], "born_charges_e": [{"site": "Cu", "mean": 0.72, "tensor": [[0.78, -0.16, 0.01], [0.13, 0.79, 0.04], [0.06, 0.15, 0.6]]}, {"site": "Mg", "mean": 2.18, "tensor": [[2.43, 0, 0], [0, 2.32, 0], [-0.06, 0, 1.8]]}, {"site": "Si", "mean": 2.47, "tensor": [[2.28, 0, -0.1], [0, 2.13, 0], [0.06, 0, 2.99]]}, {"site": "Te1", "mean": -1.36, "tensor": [[-1.85, 0, 0.18], [0, -1.05, 0], [-0.21, 0, -1.16]]}, {"site": "Te2", "mean": -1.32, "tensor": [[-0.86, -0.01, -0.15], [-0.11, -1.74, 0.24], [-0.25, -0.09, -1.35]]}, {"site": "S", "mean": -2.11, "tensor": [[-2.7, 0, 0.2], [0, -1.5, 0], [0.58, 0, -2.12]]}], "infrared_active_frequencies_cm-1": [53, 60, 70, 90, 94, 101, 134, 149, 155, 157, 164, 171, 184, 231, 239, 243, 275, 317, 349, 357, 434], "permittivity_that_each_adds": [0.08, 0.01, 0.03, 0.0, 0.02, 0.03, 0.08, 0.03, 0.02, 0.0, 0.03, 0.07, 0.04, 0.11, 0.16, 0.39, 0.05, 0.11, 0.12, 0.3, 0.23], "other_optical_frequencies_cm-1": [], "highest_polar_longitudinal_frequency_cm-1": 452}, "ground_state": {"method": "r²SCAN+rVV10", "program": "dft", "energy_above_hull_meV_per_atom": 87, "magnetic_order": "none"}, "notes_on_the_results": {"notes": ["The least direct gap is only 1.21 eV in r²SCAN, whose gaps are usually too narrow, so the electronic permittivity and the figures that follow from it may be too large. In our tests r²SCAN's ε∞ was 7% above measurement in GaAs, but 29% in Cu₂O, whose band edge has d states.", "Of the 1.91 that the ions add to the mean permittivity, 0.39 comes from the vibration at 243 cm⁻¹ (kinetic energy 86% Mg and 14% Te), 0.30 from that at 357 cm⁻¹ (73% Si and 12% S) and 0.23 from that at 434 cm⁻¹ (60% Si and 39% S). The lowest vibration that adds 0.1 or more is at 231 cm⁻¹ (37% S, 28% Mg, 16% Si and 10% Te), and adds 0.11. The polar vibrations' mean frequency, weighted by what each adds and taken over inverse squares, is 211 cm⁻¹. That leaves out those under 70 cm⁻¹, which together add only 0.08.", "The lowest optical vibration's kinetic energy is 61% Te and 28% Cu, and the highest one's 60% Si and 39% S."], "on_the_method": {"known_error": "In our tests against measurements, in r²SCAN, electronic permittivities over 5, in transition metals' compounds, were typically 16% too high (12 crystals), and static ones under 20 in those compounds were 13% off (10, mostly measured at room temperature)."}}, "run_times": {"this_property": ["r²SCAN+rVV10 finite-difference Γ-point phonons with their ground state (8 atoms, 120 k-points): 99 s on 16 vCPUs (AMD EPYC).", "r²SCAN DFPT permittivity and Born charges with their ground state (8 atoms, 120 k-points, further k-points of its own for the field's response): 58 s on 16 vCPUs (AMD EPYC).", "Together these used 42 vCPU-minutes."]}}